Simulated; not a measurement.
{"formula": "BaPd2In9", "space_group": "P6/mmm", "property": "optical response and colour of a metal", "method": {"name": "r²SCAN", "program": "dft", "known_error": "In our tests on 21 metals, its reflectance near 633 nm missed the measured one by 4 percentage points in the median, but by 19 to 28 in copper, TiN and AuAl₂, and in an earlier test by 38 in VN."}, "notes": ["The spectrum is that of independent particles, without local fields or spin–orbit coupling. The free electrons' damping isn't calculated, but taken as 0.1 eV. The transitions between bands are smeared by 0.1 eV, and their lifetimes, which would smooth peaks and dips, are left out.", "A reflectance is a flat surface's at normal incidence, and the colour is that of its mirror reflection in daylight. They and ε are means over polarisations. The film is free-standing and has that mean ε, and the sunlight is AM1.5G. The sphere is far smaller than the wavelength, and a value for a range is a mean over photon energy.", "The lowest plasmon is taken as the first energy at which ε₁ rises through zero with an ε₂ under 2, or under 5 if that zero is sharp. The strongest peak of energy loss can lie far higher. Over 8 eV ε₁ often grazes zero, so the plasmon can be many eV wide, and another zero could have counted. Its energy hasn't been tested against measurement."], "values": {"unscreened_plasma_energy_of_free_electrons_eV": 4.07, "least_unscreened_plasma_energy_over_polarisations_eV": 4.0, "polarisation_of_plasmon_and_onset": "none, as they are those of the mean ε", "lowest_plasmon_eV": 11.18, "interband_onset_eV": null, "reflectance_percent": {"450 nm": 74, "550 nm": 74, "633 nm": 74, "650 nm": 75}, "permittivity_at_633_nm": {"ε1": -20, "ε2": 24}, "interband_ε2": {"0.5 eV": 82, "0.75 eV": 69, "1 eV": 71, "1.25 eV": 61, "1.5 eV": 45, "2 eV": 23, "3 eV": 7.9, "5 eV": 4.2}, "plasmonic_quality_−ε1/ε2_at_633_nm": 0.84, "colour_CIELAB": {"L*": 89, "a*": 0, "b*": 0, "C*": 1}, "sunlight_absorbed_by_an_opaque_piece_percent": 27, "daylight_through_a_10_nm_film_percent": 18, "width_of_hyperbolic_range_eV": 0.0, "absorption_of_a_small_sphere_in_water_um2_per_um3": {"400 to 700 nm": 12, "700 to 1350 nm": 2.5}, "mean_interband_ε2_from_800_to_2500_nm": 64}, "structure": {"cell": {"a": 9.007, "c": 4.378}, "sites": [["Ba", "1a", 0, 0, 0], ["Pd", "2c", "1/3", "2/3", 0], ["In", "3f", 0.5, 0, 0], ["In", "6m", 0.206, 0.412, 0.5]], "relaxed_in": "r²SCAN", "starting_structure": "a calculated one from the Alexandria database"}, "ground_state": {"method": "r²SCAN", "program": "dft", "energy_above_hull_meV_per_atom": 77, "magnetic_order": "none"}, "notes_on_the_results": {"notes": ["The free electrons' plasma energy is 4.07 eV (4.0 across c and 4.2 along c). The mean ε₁ first rises through zero at 0.67 eV, but with an ε₂ of 68 that is too damped to count as a plasmon. The lowest zero that is sharp, or has little loss, is the plasmon at 11.18 eV.", "The mean ε₂ of the transitions between bands is already over 1 at 0.3 eV, the lowest energy that is looked at, so no onset is given. A clear window, in which it stays under 1 just above the plasmon, is looked for only where the plasmon lies under 5 eV.", "At 633 nm, depending on the polarisation, it reflects 77% across c and 67% along c, a contrast of 10 points.", "The absorption of a small sphere of it in water has no strong, clear peak between 0.5 and 5 eV, but rises to 127 μm² per μm³ by 5 eV. The sphere's plasmon needs ε₁ near −3.5 and a small ε₂.", "From 0.88 eV to 1.08 eV, ε₁ is negative for one polarisation and positive for another. But to count as hyperbolic it has to be larger in size than ε₂ in both, and no such range is 0.05 eV wide. Within that stretch it comes nearest at 1.02 eV, where ε is −11 + 77i across c and 9.0 + 62i along c."]}, "run_times": {"this_property": ["r²SCAN single point with independent-particle optics (12 atoms, 250 k-points, 184 bands, k·p interpolation between the k-points): 4.3 min on 4 vCPUs (Intel Xeon)."]}}